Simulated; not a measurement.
{"series": "Responses to fields and strains: ZrO2 with n Ge on cation sites, in a cell of 32 formula units, as a (111) film at 0% strain", "what_changes": "the number n", "about": "These values are gathered from the members' own records, and the series may have further members that aren't given here. A pair of members is compared in the methods that have both. The methods disagree on it if two put it in opposite orders, each by more than any stated margin, and it's otherwise too close to tell if one is within that margin. Signs are counted likewise. A percentage is null where the mean size is within the margin. Agreement between methods doesn't show that they're right.", "quantities": [{"quantity": "the polar phase's static permittivity normal to the film", "methods_and_checks": ["DFT, for one domain at 0 K, from structures that the learned potential PET-MAD proposed. Each functional has its own relaxations. Against measurements, the static permittivity of stress-free cells in r²SCAN+rVV10 had errors of −31 to +145% (8 values) in HfO2 and its alloys and −11 to +27% (6 values) in ZrO2 and its alloys."], "members": [{"member": "n = 0 (Zr32O64)", "r²SCAN+rVV10": 25.1, "r²SCAN": 25.9, "PBEsol": 26.4, "LDA": 24.6}, {"member": "n = 2 (Zr30Ge2O64)", "r²SCAN+rVV10": 27.9, "r²SCAN": 28.9, "PBEsol": 28.8, "LDA": 26.5}], "agreement": {"margin": 0.3, "all methods": {"on_each_member's_sign": {"agree": 2, "disagree": 0}, "on_each_pair's_order": {"agree": 1, "disagree": 0}}, "r²SCAN against r²SCAN+rVV10": {"on_each_member's_sign": {"agree": 2, "disagree": 0}, "on_each_pair's_order": {"agree": 1, "disagree": 0}, "mean_difference": 0.9, "mean_absolute_difference_as_percent_of_the_mean_size": 3.4, "mean_absolute_difference_in_changes_between_members_as_percent_of_their_mean_size": 7.1}, "PBEsol against r²SCAN+rVV10": {"on_each_member's_sign": {"agree": 2, "disagree": 0}, "on_each_pair's_order": {"agree": 1, "disagree": 0}, "mean_difference": 1.1, "mean_absolute_difference_as_percent_of_the_mean_size": 4.2, "mean_absolute_difference_in_changes_between_members_as_percent_of_their_mean_size": 14.3}, "LDA against r²SCAN+rVV10": {"on_each_member's_sign": {"agree": 2, "disagree": 0}, "on_each_pair's_order": {"agree": 1, "disagree": 0}, "mean_difference": -0.95, "mean_absolute_difference_as_percent_of_the_mean_size": 3.6, "mean_absolute_difference_in_changes_between_members_as_percent_of_their_mean_size": 32.1}}}, {"quantity": "the polar phase's e33, in C/m²", "methods_and_checks": ["DFT, for one domain at 0 K, from structures that the learned potential PET-MAD proposed. Each functional has its own relaxations. Signs are for an axis along the polarisation, as counted from the fluorite structure. This quantity wasn't checked against measurements in HfO2 or ZrO2."], "members": [{"member": "n = 0 (Zr32O64)", "r²SCAN+rVV10": -1.67, "r²SCAN": -1.49, "PBEsol": -1.57, "LDA": -1.78}, {"member": "n = 2 (Zr30Ge2O64)", "r²SCAN+rVV10": -1.99, "r²SCAN": -1.84, "PBEsol": -1.87, "LDA": -2.06}], "agreement": {"margin": 0.015, "all methods": {"on_each_member's_sign": {"agree": 2, "disagree": 0}, "on_each_pair's_order": {"agree": 1, "disagree": 0}}, "r²SCAN against r²SCAN+rVV10": {"on_each_member's_sign": {"agree": 2, "disagree": 0}, "on_each_pair's_order": {"agree": 1, "disagree": 0}, "mean_difference": 0.165, "mean_absolute_difference_as_percent_of_the_mean_size": 9.0, "mean_absolute_difference_in_changes_between_members_as_percent_of_their_mean_size": 9.4}, "PBEsol against r²SCAN+rVV10": {"on_each_member's_sign": {"agree": 2, "disagree": 0}, "on_each_pair's_order": {"agree": 1, "disagree": 0}, "mean_difference": 0.11, "mean_absolute_difference_as_percent_of_the_mean_size": 6.0, "mean_absolute_difference_in_changes_between_members_as_percent_of_their_mean_size": 6.3}, "LDA against r²SCAN+rVV10": {"on_each_member's_sign": {"agree": 2, "disagree": 0}, "on_each_pair's_order": {"agree": 1, "disagree": 0}, "mean_difference": -0.09, "mean_absolute_difference_as_percent_of_the_mean_size": 4.9, "mean_absolute_difference_in_changes_between_members_as_percent_of_their_mean_size": 12.5}}}, {"quantity": "the polar phase's d33 with its plane clamped, in pm/V", "methods_and_checks": ["DFT, for one domain at 0 K, from structures that the learned potential PET-MAD proposed. Each functional has its own relaxations. Signs are for an axis along the polarisation, as counted from the fluorite structure. This quantity wasn't checked against measurements in HfO2 or ZrO2."], "members": [{"member": "n = 0 (Zr32O64)", "r²SCAN+rVV10": -2.36, "r²SCAN": -2.54, "PBEsol": -2.19, "LDA": -1.89}, {"member": "n = 2 (Zr30Ge2O64)", "r²SCAN+rVV10": -3.76, "r²SCAN": -4.23, "PBEsol": -3.73, "LDA": -2.47}], "agreement": {"margin": 0.05, "all methods": {"on_each_member's_sign": {"agree": 2, "disagree": 0}, "on_each_pair's_order": {"agree": 1, "disagree": 0}}, "r²SCAN against r²SCAN+rVV10": {"on_each_member's_sign": {"agree": 2, "disagree": 0}, "on_each_pair's_order": {"agree": 1, "disagree": 0}, "mean_difference": -0.325, "mean_absolute_difference_as_percent_of_the_mean_size": 10.6, "mean_absolute_difference_in_changes_between_members_as_percent_of_their_mean_size": 20.7}, "PBEsol against r²SCAN+rVV10": {"on_each_member's_sign": {"agree": 2, "disagree": 0}, "on_each_pair's_order": {"agree": 1, "disagree": 0}, "mean_difference": 0.1, "mean_absolute_difference_as_percent_of_the_mean_size": 3.3, "mean_absolute_difference_in_changes_between_members_as_percent_of_their_mean_size": 10.0}, "LDA against r²SCAN+rVV10": {"on_each_member's_sign": {"agree": 2, "disagree": 0}, "on_each_pair's_order": {"agree": 1, "disagree": 0}, "mean_difference": 0.88, "mean_absolute_difference_as_percent_of_the_mean_size": 28.8, "mean_absolute_difference_in_changes_between_members_as_percent_of_their_mean_size": 58.6}}}, {"quantity": "the tetragonal phase's static permittivity normal to the film, with its fourfold axis at about 55° to the film's normal", "methods_and_checks": ["DFT, for one domain at 0 K, from structures that the learned potential PET-MAD proposed. Each functional has its own relaxations. Against measurements, the static permittivity of stress-free cells in r²SCAN+rVV10 had errors of −31 to +145% (8 values) in HfO2 and its alloys and −11 to +27% (6 values) in ZrO2 and its alloys."], "members": [{"member": "n = 0 (Zr32O64)", "r²SCAN+rVV10": 50.9, "r²SCAN": 59.2, "PBEsol": 53.3, "LDA": 40.9}, {"member": "n = 2 (Zr30Ge2O64)", "r²SCAN+rVV10": 40.3, "r²SCAN": 44.3, "PBEsol": 41.6, "LDA": 34.6}], "agreement": {"margin": 0.4, "all methods": {"on_each_member's_sign": {"agree": 2, "disagree": 0}, "on_each_pair's_order": {"agree": 1, "disagree": 0}}, "r²SCAN against r²SCAN+rVV10": {"on_each_member's_sign": {"agree": 2, "disagree": 0}, "on_each_pair's_order": {"agree": 1, "disagree": 0}, "mean_difference": 6.15, "mean_absolute_difference_as_percent_of_the_mean_size": 13.5, "mean_absolute_difference_in_changes_between_members_as_percent_of_their_mean_size": 40.6}, "PBEsol against r²SCAN+rVV10": {"on_each_member's_sign": {"agree": 2, "disagree": 0}, "on_each_pair's_order": {"agree": 1, "disagree": 0}, "mean_difference": 1.85, "mean_absolute_difference_as_percent_of_the_mean_size": 4.1, "mean_absolute_difference_in_changes_between_members_as_percent_of_their_mean_size": 10.4}, "LDA against r²SCAN+rVV10": {"on_each_member's_sign": {"agree": 2, "disagree": 0}, "on_each_pair's_order": {"agree": 1, "disagree": 0}, "mean_difference": -7.85, "mean_absolute_difference_as_percent_of_the_mean_size": 17.2, "mean_absolute_difference_in_changes_between_members_as_percent_of_their_mean_size": 40.6}}}, {"quantity": "the monoclinic phase's static permittivity normal to the film, with its long axis (when stress-free) at about 55° to the film's normal, its twofold axis at about 55° to the film's normal and the normal within its acute angle", "methods_and_checks": ["DFT, for one domain at 0 K, from structures that the learned potential PET-MAD proposed. Each functional has its own relaxations. Against measurements, the static permittivity of stress-free cells in r²SCAN+rVV10 had errors of −31 to +145% (8 values) in HfO2 and its alloys and −11 to +27% (6 values) in ZrO2 and its alloys."], "members": [{"member": "n = 0 (Zr32O64)", "note": "In every method the monoclinic cell lies 32 to 38% of the way from the pure phase to the tetragonal phase, so its permittivity can be far from an undistorted one's.", "r²SCAN+rVV10": 22.9, "r²SCAN": 22.9, "PBEsol": 23.2, "LDA": 22.7}, {"member": "n = 2 (Zr30Ge2O64)", "note": "In every method the monoclinic cell lies 29 to 38% of the way from the pure phase to the polar phase or the tetragonal phase, so its permittivity can be far from an undistorted one's.", "r²SCAN+rVV10": 24.6, "r²SCAN": 23.4, "PBEsol": 24.7, "LDA": 23.8}], "agreement": {"margin": 0.2, "all methods": {"on_each_member's_sign": {"agree": 2, "disagree": 0}, "on_each_pair's_order": {"agree": 1, "disagree": 0}}, "r²SCAN against r²SCAN+rVV10": {"on_each_member's_sign": {"agree": 2, "disagree": 0}, "on_each_pair's_order": {"agree": 1, "disagree": 0}, "mean_difference": -0.6, "mean_absolute_difference_as_percent_of_the_mean_size": 2.5, "mean_absolute_difference_in_changes_between_members_as_percent_of_their_mean_size": 70.6}, "PBEsol against r²SCAN+rVV10": {"on_each_member's_sign": {"agree": 2, "disagree": 0}, "on_each_pair's_order": {"agree": 1, "disagree": 0}, "mean_difference": 0.2, "mean_absolute_difference_as_percent_of_the_mean_size": 0.8, "mean_absolute_difference_in_changes_between_members_as_percent_of_their_mean_size": 11.8}, "LDA against r²SCAN+rVV10": {"on_each_member's_sign": {"agree": 2, "disagree": 0}, "on_each_pair's_order": {"agree": 1, "disagree": 0}, "mean_difference": -0.5, "mean_absolute_difference_as_percent_of_the_mean_size": 2.1, "mean_absolute_difference_in_changes_between_members_as_percent_of_their_mean_size": 35.3}}}]}